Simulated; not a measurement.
{"formula": "Ga4Sb3As", "space_group": "I-42m", "property": "point defect", "of": {"defect": "Mg on Ga's site"}, "method": {"name": "DD-RSH-CAM supercell at one k-point, with the atoms held where r²SCAN+rVV10 left them after a search in PBEsol, and corrected for its size", "program": "VASP 6.6.1, with our DFT code for the band gap and the permittivities, and pydefect 0.10.1 for the correction", "known_error": "Four deep acceptors' levels were 0.4 to 1.2 eV deeper than measured."}, "notes": ["Those differ slightly, which adds to the error of any difference between the runs, and can by itself fail a check.", "Charges from +1 to −1 were calculated, in a supercell of 48 atoms whose images lie 11.2 Å apart. There, at one mean-value k-point, away from Γ, VASP relaxed six defect structures with PBEsol, and then, with r²SCAN+rVV10, the best at each charge that the defect held. A relaxation stops, often at its first step in the second functional, once it is predicted to gain under 4 meV more in the first or 8 meV in the second, and that gain is counted. One that runs out of steps may have up to 50 meV left. The size correction (after Kumagai and Oba) uses a static permittivity of 14.6, from our DFT code's perturbation theory with r²SCAN. That functional gives this crystal a direct gap of only 0.52 eV, so the permittivity is a rough one, from a coarse k-mesh that avoids the points of high symmetry.", "Only the nearest neighbours are listed, so longer bonds may be left out.", "A shallow level's depth isn't the hybrid's own, since the model takes its mass and permittivity from the study in r²SCAN.", "The remaining notes are on the crystal's structure and ground state.", "Without spin–orbit coupling, a narrow gap in r²SCAN+rVV10 of a compound of Sb, Te, Hg or Tl can be too wide as well as too narrow.", "With spin–orbit coupling a gap in r²SCAN+rVV10 is usually too narrow, so it needn't be nearer the real one than the gap without."], "caution": "Some of these results are doubtful; see the notes after them.", "structure": {"cell": {"a": 5.991, "c": 11.97}, "sites": [["Ga", "8i", 0.2371, 0.2371, 0.3794], ["Sb", "2a", 0, 0, 0], ["Sb", "4d", 0, 0.5, 0.25], ["As", "2b", 0, 0, 0.5]], "relaxed_in": "r²SCAN+rVV10", "starting_structure": "a calculated one from the Open Quantum Materials Database"}, "values": {"host_band_gap_eV": 0.94, "stable_charges": [0, -1], "transition_levels": [{"charges": "0/-1", "above_valence_band_eV": 0.02, "below_conduction_band_eV": 0.92, "kind": "shallow acceptor"}]}, "ground_state": {"method": "r²SCAN+rVV10", "program": "our DFT code", "energy_above_hull_meV_per_atom": 15, "magnetic_order": "none"}, "notes_on_the_results": {"notes": ["VASP then ran DD-RSH-CAM on two of the defect's structures and on the perfect cell, with the atoms held. Those are the states that were stable in r²SCAN or might become so, and the hybrid hasn't tested any other charge. The valence-band top is the perfect cell's highest level, moved by r²SCAN's step from its k-point to the true top, and the gap of 0.9 eV is DD-RSH-CAM's by our DFT code. These values leave out spin–orbit coupling, which narrows the ground state's gap by 0.19 eV. DD-RSH-CAM's share of exact exchange falls from 100% at short range to 7% at long range, which is the inverse of the crystal's electronic permittivity, and is half way between at 0.4 Å.", "As the Fermi level rises through the gap, the defect's charge goes from 0 to −1. (0/−1) is shallow: no deeper state of its hole was found, and a hydrogen-like model with a calculated band mass of 0.32 free-electron masses binds it by roughly 0.021 eV. No positive state was found to be stable in the gap.", "Counting from the valence-band top, the study from r²SCAN+rVV10's energies, in HSE06's gap of 0.9 eV, has (0/−1) shallow, about 0.021 eV from the valence-band top by a hydrogen-like model.", "At a charge of −1, it has 1 As at 2.54 Å and 3 Sb at 2.71 to 2.74 Å, where Ga had 1 As at 2.47 Å and 3 Sb at 2.63 to 2.65 Å.", "In DD-RSH-CAM some of the charge is in a band at a charge of 0, so that state is left out.", "These further numbers aren't settled. A state at a charge of 0 isn't counted, since some of the charge is in a band. If it is counted, then by DD-RSH-CAM's own states, at 0 and −1, (0/−1) lies 0.15 eV above the valence-band top. The energy of so spread a hole depends on the cell. At its one k-point, the perfect crystal's highest filled level lies 0.20 eV below the valence-band top, and the hole gains up to 0.12 eV by exchange with itself."]}, "run_times": {"this_property": ["Our DFT code, r²SCAN DFPT permittivity and Born charges with their ground state (8 atoms, 200 k-points, further k-points of its own for the field's response): 71 s on 16 vCPUs (AMD EPYC).", "Our DFT code, RPA@r²SCAN dielectric matrix at one q-point with its ground state (8 atoms, 4 k-points, 896 empty bands, 150 eV screening cutoff): 16 s on 16 vCPUs (AMD EPYC).", "Our DFT code, DD-RSH-CAM single point (8 atoms, 75 k-points): 37 s on 16 vCPUs (AMD EPYC).", "Our DFT code, DD-RSH-CAM's screened stand-in single point with band energies (8 atoms, 75 k-points, bands at 1 k-point): 57 s on 16 vCPUs (AMD EPYC).", "Our DFT code, r²SCAN single point, 2 runs (8 atoms): 8 s (75 k-points) and 8 s (200 k-points) on 4 vCPUs (Intel Xeon 6975P-C).", "Our DFT code, r²SCAN single point with band energies, 3 runs (8 atoms): from 7 s (147 k-points, bands at 3 k-points) to 19 s (147 k-points, bands at 70 k-points) on 4 vCPUs, summing to 34 s.", "Our DFT code, HSE06 single point with band energies (8 atoms, 75 k-points, bands at 1 k-point): 43 s on 16 vCPUs (AMD EPYC).", "Our DFT code, r²SCAN DFPT permittivity and Born charges with their ground state (8 atoms, 75 k-points): 12 min on 4 vCPUs (AMD EPYC).", "Our DFT code, r²SCAN DFPT Γ-point phonons with their ground state (8 atoms, 75 k-points): 5.8 min on 16 vCPUs (AMD EPYC).", "pydefect, finite-size charge corrections, 6 runs: 2 to 3 s each on 4 vCPUs, summing to 13 s.", "Its runs, timed or not, include those on the perfect crystal, and the semilocal search for the defect's structures."]}}